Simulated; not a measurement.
{"formula": "CaBiGa2O6", "space_group": "R3", "property": "refractive index and optical absorption", "method": {"name": "r²SCAN by independent particles, moved to HSE06's gap, without excitons, local fields, phonons or spin–orbit coupling", "program": "dft", "known_error": "We have no test on magnets, and in our tests on 54 other crystals with direct gaps over 1.2 eV, it missed the refractive index measured below the gap by 3% on average."}, "notes": ["The onsets share the error of HSE06's gap. We have no test on such magnets, and in our tests on 44 magnetic insulators of 3d metals HSE06 missed the measured gap by 0.7 eV on average.", "The remaining notes are on the crystal's structure and ground state.", "r²SCAN can choose the wrong magnetic order, or give one to a crystal that really has none."], "caution": "Some of these results are doubtful; see the notes after them.", "values": {"refractive_index_at_long_wavelengths": 2.42, "electronic_permittivity": 5.83, "refractive_index_at_589_nm": 2.62, "refractive_index_at_589_nm_by_polarisation": {"across c": 2.89, "along c": 1.97}, "birefringence_at_long_wavelengths": 0.031, "birefringence_at_589_nm": 0.917, "abbe_number": null, "onset_of_direct_absorption_at_1_per_μm_eV": 1.39, "onset_above_band_gap_eV": 0.35, "onset_of_direct_absorption_at_10_per_μm_eV": 1.42, "direct_absorption_at_589_nm_per_μm": 1.0, "efficiency_of_an_ideal_solar_cell_0.5_μm_thick_by_direct_absorption_percent": 17.7}, "structure": {"cell": {"a": 5.423, "c": 13.622}, "sites": [["Ca", "3a", 0, 0, 0], ["Bi", "3a", 0, 0, 0.4869], ["Ga", "3a", 0, 0, 0.2669], ["Ga", "3a", 0, 0, 0.7661], ["O", "9b", 0.0076, 0.4095, 0.5276], ["O", "9b", 0.019, 0.5914, 0.0328]], "relaxed_in": "r²SCAN", "starting_structure": "a calculated one from the Alexandria database"}, "ground_state": {"method": "r²SCAN", "program": "dft", "energy_above_hull_meV_per_atom": 77, "magnetic_order": "antiferromagnetic"}, "notes_on_the_results": {"notes": ["Every transition is moved up by 0.73 eV, which makes the least direct gap 1.39 eV, as in HSE06. The band gap in HSE06 is 1.04 eV, and without phonons nothing is absorbed between the two.", "The transition across r²SCAN's least direct gap is weak: its Kane energy 2|p|²/m is 0.34 eV, as a mean over polarisations (0.00 across c and 1.0 along c). No transition at that point up to 3.0 eV higher has a mean Kane energy of 1 eV. But absorption is strong just above that gap, so the transition across the least direct gap doesn't describe the edge.", "The polarisations' onsets lie close together: their spread, from where one reaches 1 per μm to where all do, is 0.03 eV.", "Up to 8 eV, the mean ε₂, smoothed by 0.1 eV, has 5 peaks, of which the lowest in energy and the most prominent are 5.2 at 1.5 eV, 4.6 at 2.5 eV, 3.0 at 5.9 eV and 4.6 at 7.2 eV.", "Light of 589 nm lies above the direct gap, so the index there is the real part of a complex one, which we haven't tested and which can change fast with the wavelength. The mean index rises by 0.3199 from 656 to 486 nm, for an Abbe number of 5.1, which doesn't count, since the crystal absorbs at or near those wavelengths.", "Sunlight (AM1.5G) offers 46.1 mA/cm² above the band gap of 1.04 eV, of which a film 500 nm thick on a mirror, with no reflection at its front, absorbs 26.2 by direct transitions. With only the radiative loss of a perfect absorber with that gap, a film's efficiency would be 17.7%. With so indirect a gap a real film also absorbs with a phonon's help, as silicon does, and could be far more efficient. That is as uncertain as the absorption near the edge.", "The shift exceeds the gap that it corrects, so the strength of the absorption near the edge is uncertain. Where that absorption is strong, the index is uncertain too, even at long wavelengths. In a magnet one shift for all transitions is crude, and those within an ion's own shell, which colour many such crystals, are missing. If p, d or f levels of Bi form a band edge, spin–orbit coupling mixes them, which can brighten a weak or forbidden transition, though not one that parity forbids.", "The remaining notes are on the crystal's structure and ground state.", "In r²SCAN, a gap as narrow as this crystal's is often half the real one, or less.", "By the formula's charges, its Bi has a partly filled s shell, so in the real crystal those ions may split into two valences, and have no moments. In our tests the lowest forms of BaBiO₃, SrBiO₃ and BiO₂ had two Bi sites and no moments."]}, "run_times": {"this_property": ["HSE06 single point with band energies (20 atoms, 32 k-points, bands at 5 k-points, spin-polarised): 81 s on 16 vCPUs (Intel Xeon).", "r²SCAN single point with independent-particle optics (20 atoms, 500 k-points, 151 bands, k·p interpolation between the k-points, spin-polarised): 1.8 min on 16 vCPUs (AMD EPYC).", "r²SCAN single point with independent-particle optics (20 atoms, 500 k-points, 1 k-point for the optics, 36 empty bands, spin-polarised): 52 s on 16 vCPUs (AMD EPYC).", "Together these used 65 vCPU-minutes."]}}